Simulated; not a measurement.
{"formula": "VPt3", "space_group": "Pm-3m", "property": "magnetic ground state among collinear orders", "method": {"name": "r²SCAN", "program": "dft", "known_error": "On metals of V to Ni other than oxides and halides in our tests, it told rightly whether a magnet has a net moment or is an antiferromagnet in 82 of 96, made strong magnets' net moments 14% too large on average, and gave moments to 13 of 22 that have no magnetic order."}, "notes": ["The moments are spins alone, and a site's is that within a sphere whose radius is about 0.4 of its atom's shortest bond.", "The values with spin–orbit coupling rest on a further run, with no atom moved and the spins started along c. All the others leave it out.", "The polarisation is averaged over about 0.1 eV.", "Moments that are too large can reverse the polarisation's sign, as they do in iron.", "In our tests r²SCAN made most magnetic metals' net moments too large, a few by over half. A weak moment can be several times too large, and even a large one may not be real."], "caution": "Some of these results are doubtful; see the notes after them.", "structure": {"cell": {"a": 3.899}, "sites": [["V", "1a", 0, 0, 0], ["Pt", "3c", 0, 0.5, 0.5]], "relaxed_in": "r²SCAN", "starting_structure": "a measured one from the Crystallography Open Database"}, "values": {"magnetic_order": "ferromagnetic", "kind_of_order_is_decided_in_this_method": true, "net_moment_μB_per_formula_unit": 1.38, "magnetisation_T": 0.27, "site_moments_μB": {"V": 1.69, "Pt": -0.14}, "spin_polarisation_at_fermi_level_percent": 62, "with_spin_orbit": {"sizes_of_spin_moments_μB": {"V": 1.68}, "net_spin_moment_μB_per_formula_unit": 1.42}, "without_it_on_the_same_k_points": {"sizes_of_spin_moments_μB": {"V": 1.69}, "net_spin_moment_μB_per_formula_unit": 1.38}, "list_of_orders": [{"order": "parallel spins", "energy_meV_per_magnetic_atom": 0}, {"order": "spins opposed in 1/6 of the V–V pairs at 3.90 Å", "energy_meV_per_magnetic_atom": 44}, {"order": "spins opposed in all of the V–V pairs at 3.90 Å", "energy_meV_per_magnetic_atom": 56}, {"order": "spins opposed in 1/3 of the V–V pairs at 3.90 Å", "energy_meV_per_magnetic_atom": 81}]}, "measured": ["The measured magnetic order is ferromagnetic, at 4.2 K, by magnetisation measurements (Jesser et al., Journal de Physique, 1981).", "A real order can be non-collinear, or repeat over a longer distance than any of the few arrangements that are calculated.", "Measured on VPt3 (phase not stated): ordered moment 1 μB (for V, 1.7 K, atomically ordered).", "Measured: saturation moment per atom 0.025 μB (4.2 K, high-field magnetization to 150 kOe).", "Measured: saturation moment per atom 0.0253 μB (Cu3Au type, atomically ordered)."], "ground_state": {"method": "r²SCAN", "program": "dft", "energy_above_hull_meV_per_atom": 0}, "notes_on_the_results": {"notes": ["By their coarse meshes of k-points, the list's energies can be several meV off.", "This is the lowest state found from six collinear starts. The list's distances and energies, per V, are from rougher runs with fewer k-points, on the structure relaxed from parallel spins. With the full k-points, and relaxed only where that promised a gain, the best other state lies 41 meV per V higher. The list leaves out further states, from +114 up."]}}